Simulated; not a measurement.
{"formula": "V4SbTe8", "space_group": "F-43m", "property": "electric field gradients and quadrupole couplings", "method": {"name": "r²SCAN+rVV10", "program": "dft", "known_error": "In our tests on 74 crystals, none a known magnet or with a U, 83 quadrupole couplings lay typically 10% from the measured ones, but small ones can be far off, and in four salts with nearly degenerate d orbitals Fe's Mössbauer splittings were mostly 1.6 to 3 times too large."}, "notes": ["The gradients are for atoms at rest. Vzz is the tensor's principal value of largest size. A coupling is the size of eQVzz/h, for the isotope's tabulated quadrupole moment Q (Stone, IAEA, INDC(NDS)-0833, 2021). A site's number counts its element's sites in the structure's order.", "Spin–orbit coupling is left out, which can move the gradients at and beside Sb and Te. In our tests it moved some heavy elements' by next to nothing, and Bi's in Bi₂Se₃ by over half.", "The gradients are those of the magnetic state, whose order, uneven filling of the orbitals or slight distortion can give a site a gradient or an asymmetry that the structure's symmetry forbids. Where it makes a site's atoms differ, the largest is given. An NQR line leaves out the hyperfine field of that order, which would split it.", "The remaining notes are on the crystal's structure and ground state.", "r²SCAN+rVV10 can give a metal moments that are too large, or that the real one lacks, and can choose the wrong order."], "caution": "Some of these results are doubtful; see the notes after them.", "values": {"sites": {"V": {"Vzz_1e21_V_per_m2": 0.93, "asymmetry": 0.0, "Vzz_axis": "along ⟨111⟩", "isotope": "51V", "quadrupole_coupling_size_MHz": 1.17, "highest_NQR_line_MHz": 0.25}, "Sb": {"Vzz_1e21_V_per_m2": 0.0}, "Te1": {"Vzz_1e21_V_per_m2": 47.3, "asymmetry": 0.0}, "Te2": {"Vzz_1e21_V_per_m2": -11.0, "asymmetry": 0.0}}}, "structure": {"cell": {"a": 11.331}, "sites": [["V", "16e", 0.3917, 0.3917, 0.3917], ["Sb", "4a", 0, 0, 0], ["Te", "16e", 0.1443, 0.1443, 0.1443], ["Te", "16e", 0.6277, 0.6277, 0.6277]], "relaxed_in": "r²SCAN+rVV10", "starting_structure": "a calculated one from the Alexandria database"}, "ground_state": {"method": "r²SCAN+rVV10", "program": "dft", "energy_above_hull_meV_per_atom": 83, "magnetic_order": "ferromagnetic"}, "notes_on_the_results": {"notes": ["Among the atoms of V, Vzz lies along 4 different directions.", "By Löwdin's projections, V's d orbitals hold 3.84 electrons, and dxy + dx²−y² − (dxz + dyz)/2 − dz² is +0.02, with z along the axis of Vzz. These counts move charge from anions to cations, so they compare only between sites with like neighbours, and to about 0.03 electron. A positive imbalance makes Vzz more positive, but uneven p orbitals, which aren't counted, often outweigh it.", "At Te1 and Te2, a coarser mesh of k-points may change the gradient by up to a quarter, or by 0.04 × 10²¹ V/m² where it is small."]}, "run_times": {"this_property": ["r²SCAN+rVV10 single point with electric field gradients, 2 runs (13 atoms, spin-polarised): 27 s (6×6×6 k-mesh) and 50 s (8×8×8 k-mesh) on 16 vCPUs (AMD EPYC).", "r²SCAN+rVV10 single point (13 atoms, 6×6×6 k-mesh, spin-polarised): 36 s on 16 vCPUs (AMD EPYC).", "Together these used 30 vCPU-minutes."]}}